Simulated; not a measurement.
{"formula": "BaYCu10", "space_group": "Pmmm", "property": "optical response and colour of a metal", "method": {"name": "r²SCAN", "program": "dft", "known_error": "In our tests on 21 metals, its reflectance near 633 nm missed the measured one by 4 percentage points in the median, but by 19 to 28 in copper, TiN and AuAl₂, and in an earlier test by 38 in VN."}, "notes": ["The spectrum is that of independent particles, without local fields or spin–orbit coupling. The free electrons' damping isn't calculated, but taken as 0.1 eV. The transitions between bands are smeared by 0.1 eV, and their lifetimes, which would smooth peaks and dips, are left out.", "A reflectance is a flat surface's at normal incidence, and the colour is that of its mirror reflection in daylight. They and ε are means over polarisations. The film is free-standing and has that mean ε, and the sunlight is AM1.5G. The sphere is far smaller than the wavelength, and a value for a range is a mean over photon energy.", "r²SCAN puts the filled d bands of Cu too high, so any transitions from them begin too low, in a true metal by some tenths of an eV.", "The lowest plasmon is taken as the first energy at which ε₁ rises through zero with an ε₂ under 2, or under 5 if that zero is sharp. The strongest peak of energy loss can lie far higher. Over 8 eV ε₁ often grazes zero, so the plasmon can be many eV wide, and another zero could have counted. Its energy hasn't been tested against measurement."], "values": {"unscreened_plasma_energy_of_free_electrons_eV": 4.67, "least_unscreened_plasma_energy_over_polarisations_eV": 3.59, "polarisation_of_plasmon_and_onset": "along a", "lowest_plasmon_eV": 10.09, "interband_onset_eV": null, "reflectance_percent": {"450 nm": 51, "550 nm": 55, "633 nm": 62, "650 nm": 64}, "permittivity_at_633_nm": {"ε1": -7.1, "ε2": 9.6}, "interband_ε2": {"0.5 eV": 104, "0.75 eV": 59, "1 eV": 30, "1.25 eV": 18, "1.5 eV": 12, "2 eV": 9.5, "3 eV": 8.2, "5 eV": 6.1}, "plasmonic_quality_−ε1/ε2_at_633_nm": 0.74, "colour_CIELAB": {"L*": 80, "a*": 4, "b*": 5, "C*": 7}, "sunlight_absorbed_by_an_opaque_piece_percent": 31, "daylight_through_a_10_nm_film_percent": 40, "width_of_hyperbolic_range_eV": 0.0, "absorption_of_a_small_sphere_in_water_um2_per_um3": {"400 to 700 nm": 27, "700 to 1350 nm": 4.1}, "mean_interband_ε2_from_800_to_2500_nm": 39}, "structure": {"cell": {"a": 4.005, "b": 5.175, "c": 9.019}, "sites": [["Ba", "1a", 0, 0, 0], ["Y", "1g", 0, 0.5, 0.5], ["Cu", "1d", 0.5, 0, 0.5], ["Cu", "1f", 0.5, 0.5, 0], ["Cu", "2q", 0, 0, 0.3432], ["Cu", "2r", 0, 0.5, 0.1808], ["Cu", "4v", 0.5, 0.2603, 0.2673]], "relaxed_in": "r²SCAN", "starting_structure": "a calculated one from the Alexandria database"}, "ground_state": {"method": "r²SCAN", "program": "dft", "energy_above_hull_meV_per_atom": 35, "magnetic_order": "none"}, "notes_on_the_results": {"notes": ["The free electrons' plasma energy is 4.67 eV (6.2 along a, 3.6 along b and 3.8 along c). The plasmon is given for light polarised along a, where the crystal conducts best. That polarisation's ε₁ first rises through zero at 3.96 eV, but with an ε₂ of 4.8 that is too damped to count as a plasmon. With such a loss a zero counts only if its width is under a fifth of its energy, and this one's width is 1.33 eV. The lowest zero that is sharp, or has little loss, is the plasmon at 10.09 eV.", "For light polarised along a, the ε₂ of the transitions between bands is already over 1 at 0.3 eV, the lowest energy that is looked at, so no onset is given. A clear window, in which it stays under 1 just above the plasmon, is looked for only where the plasmon lies under 5 eV.", "At 633 nm, by axis, ε is −10 + 6.7i along a, −5.3 + 11i along b and −5.5 + 11i along c. Depending on the polarisation, it reflects 74% along a, 56% along b and 56% along c, a contrast of 18 points.", "The absorption of a small sphere of it in water has no strong, clear peak between 0.5 and 5 eV, but rises to 83 μm² per μm³ by 5 eV. The sphere's plasmon needs ε₁ near −3.5 and a small ε₂.", "From 7.41 eV to 8 eV, the highest that is looked at, ε₁ is negative for one polarisation and positive for another, and that is the widest of several such stretches. But to count as hyperbolic it has to be larger in size than ε₂ in both, and no such range is 0.05 eV wide. Within that stretch it comes nearest at 7.99 eV, where ε is 0.47 + 2.3i along a, −0.94 + 2.4i along b and −0.63 + 2.5i along c."]}, "run_times": {"this_property": ["r²SCAN single point with independent-particle optics (12 atoms, 336 k-points, 168-point k-mesh for the optics, 175 bands, k·p interpolation between the k-points): 4.2 min on 4 vCPUs (Intel Xeon)."]}}